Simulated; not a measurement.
{"formula": "C8H21O4PS", "space_group": "P-1", "property": "relaxed structure and formation energy", "method": {"name": "r²SCAN+rVV10", "program": "dft", "known_error": "On molecular and organic crystals with hydrogen in our tests, none with a Hubbard U, it put 14 formation energies 0.1 eV per atom below their measured enthalpies, and made volumes 5% too small, on average. Its competing phases and elements may have used any of our builds. Put on one zero, their energies agreed within 0.13 meV per atom in nine of ten, but about one magnetic run in fifty ended in another state."}, "notes": ["The hull is built from a list of measured and predicted phases of these elements, in the same method. Most of those were relaxed by a learned potential and then loosely by DFT, which in a few left the potential's cell as it was.", "The formation energy leaves out zero-point energy, which matters with so much hydrogen.", "The cohesive energy is relative to free atoms, and not to free molecules.", "An organic compound can lie far above the hull and still keep, since its bonds change only over high barriers.", "The groups are judged by their atoms' distances, and leave out bonds to metals.", "A label such as C1 counts that element's sites, in the structure's order.", "Our list of phases has no other structure of this formula, so none was compared.", "In a crystal of molecules, the gap in r²SCAN+rVV10 was typically 35 to 45% narrower than by G₀W₀ in our tests."], "values": {"formation_energy_eV_per_atom": -0.426, "energy_above_hull_meV_per_atom": 115, "cohesive_energy_eV_per_atom": 4.1, "band_gap_eV": 5.89, "gap_is_direct": false, "least_direct_gap_eV": 5.93, "density_g_per_cm3": 1.4, "volume_Å3_per_atom": 8.26, "magnetic_order": "none", "covalent_groups_of_non_metals_per_formula_unit": {"C8H20P": 1, "HSO4": 1}, "dimensions_of_bonding": 0, "is_polar": false, "nearest_neighbours_Å": {"H–O": 1.0, "C–H": 1.09, "O–S": 1.45, "C–P": 1.8}, "neighbours": {"C1, C2, C3 and C4": "2 H at 1.09 to 1.10 Å (108° apart), 1 C at 1.52 to 1.53 Å and 1 P at 1.80 Å (C–C–P 113 to 114°)", "C5, C6, C7 and C8": "3 H at 1.09 Å and 1 C at 1.52 to 1.53 Å", "H1, H2, H3, H4, H5, H6, H7, H8, H9, H10, H11, H12, H13, H14, H15, H16, H17, H18, H19 and H20": "1 C at 1.09 to 1.10 Å", "H21": "1 O at 1.00 Å, facing 1 O at 1.63 Å (O–H···O 177°)", "P": "4 C at 1.80 Å", "O1, O2 and O3": "1 S at 1.45 to 1.48 Å", "O4": "1 H at 1.00 Å and 1 S at 1.59 Å", "S": "4 O (2 at 1.45, 1 at 1.48 and 1 at 1.59 Å)"}, "lowest_mixture_of_other_formulas": [{"formula": "CH4", "space_group": "I-43m", "share_of_atoms": 0.643, "formation_energy_eV_per_atom": -0.258, "structure_is_from": "the Materials Project"}, {"formula": "H3PO4", "space_group": "P2_1/c", "share_of_atoms": 0.229, "formation_energy_eV_per_atom": -1.641, "structure_is_from": "the Materials Project"}, {"formula": "C", "share_of_atoms": 0.1}, {"formula": "S", "share_of_atoms": 0.029}], "energy_above_that_mixture_meV_per_atom": 115}, "structure": {"cell": {"a": 8.075, "b": 8.851, "c": 9.424, "alpha": 91.01, "beta": 109.32, "gamma": 112.65}, "sites": [["C", "2i", 0.1011, 0.2519, 0.1436], ["C", "2i", 0.0997, 0.3694, 0.4386], ["C", "2i", 0.155, 0.972, 0.7177], ["C", "2i", 0.2231, 0.6861, 0.842], ["C", "2i", 0.2174, 0.4305, 0.1307], ["C", "2i", 0.2755, 0.3372, 0.526], ["C", "2i", 0.2855, 0.0928, 0.8668], ["C", "2i", 0.3795, 0.72, 0.7747], ["H", "2i", 0, 0.1807, 0.0308], ["H", "2i", 0.0056, 0.3479, 0.5042], ["H", "2i", 0.0366, 0.0053, 0.655], ["H", "2i", 0.1256, 0.4961, 0.0884], ["H", "2i", 0.1423, 0.5525, 0.8337], ["H", "2i", 0.1414, 0.4974, 0.417], ["H", "2i", 0.1934, 0.1883, 0.1951], ["H", "2i", 0.2343, 0.9715, 0.6434], ["H", "2i", 0.2042, 0.0998, 0.9369], ["H", "2i", 0.2356, 0.2092, 0.5445], ["H", "2i", 0.2827, 0.7423, 0.9622], ["H", "2i", 0.2882, 0.4303, 0.0501], ["H", "2i", 0.319, 0.669, 0.6536], ["H", "2i", 0.3265, 0.5022, 0.2402], ["H", "2i", 0.354, 0.2166, 0.8419], ["H", "2i", 0.3517, 0.417, 0.6371], ["H", "2i", 0.3756, 0.3632, 0.466], ["H", "2i", 0.3991, 0.0566, 0.9329], ["H", "2i", 0.4681, 0.8524, 0.7883], ["H", "2i", 0.4744, 0.6619, 0.8334], ["H", "2i", 0.5, 0.8567, 0.4874], ["P", "2i", 0.0449, 0.7608, 0.7444], ["O", "2i", 0.0506, 0.7292, 0.268], ["O", "2i", 0.3112, 0.88, 0.1795], ["O", "2i", 0.289, 1.0064, 0.4001], ["O", "2i", 0.3729, 0.7685, 0.4192], ["S", "2i", 0.2478, 0.8505, 0.3078]], "relaxed_in": "r²SCAN+rVV10", "before_relaxation": {"source": "a measured one from the Crystallography Open Database", "space_group": "P-1", "cell": {"a": 8.271, "b": 9.072, "c": 9.516, "alpha": 91.54, "beta": 108.54, "gamma": 113.83}, "sites": [["C", "2i", 0.1078, 0.2468, 0.1435], ["C", "2i", 0.1094, 0.3706, 0.4352], ["C", "2i", 0.1412, 0.9699, 0.7169], ["C", "2i", 0.2097, 0.6937, 0.8405], ["C", "2i", 0.2191, 0.4217, 0.122], ["C", "2i", 0.2766, 0.337, 0.5234], ["C", "2i", 0.2865, 0.0905, 0.8615], ["C", "2i", 0.3594, 0.7243, 0.7685], ["H", "2i", 0.0245, 0.177, 0.0435], ["H", "2i", 0.0288, 0.358, 0.496], ["H", "2i", 0.0405, 0.0057, 0.6727], ["H", "2i", 0.1314, 0.47, 0.08], ["H", "2i", 0.1455, 0.575, 0.8405], ["H", "2i", 0.158, 0.4856, 0.4193], ["H", "2i", 0.1981, 0.2017, 0.1928], ["H", "2i", 0.2042, 0.9733, 0.6435], ["H", "2i", 0.2283, 0.081, 0.9379], ["H", "2i", 0.2297, 0.2242, 0.542], ["H", "2i", 0.2737, 0.7509, 0.9467], ["H", "2i", 0.284, 0.4182, 0.053], ["H", "2i", 0.2965, 0.678, 0.6607], ["H", "2i", 0.312, 0.4883, 0.2195], ["H", "2i", 0.329, 0.2023, 0.8405], ["H", "2i", 0.348, 0.413, 0.6198], ["H", "2i", 0.359, 0.352, 0.4651], ["H", "2i", 0.395, 0.065, 0.899], ["H", "2i", 0.437, 0.8424, 0.782], ["H", "2i", 0.441, 0.672, 0.817], ["H", "2i", 0.487, 0.847, 0.475], ["P", "2i", 0.0341, 0.7623, 0.745], ["O", "2i", 0.0623, 0.7178, 0.2833], ["O", "2i", 0.2838, 0.8892, 0.1791], ["O", "2i", 0.2865, 0.9922, 0.4142], ["O", "2i", 0.3871, 0.7792, 0.4006], ["S", "2i", 0.2455, 0.8482, 0.3114]]}}, "measured": ["Measured at 100 K: a = 8.271 Å, b = 9.072 Å, c = 9.516 Å, α = 91.54°, β = 108.54° and γ = 113.83° (CrystEngComm, 2024; COD 7248502). The relaxed volume is 5.1% smaller. In the measured cell, the relaxed fractional coordinates put every atom but H within 0.27 Å of its measured place, and every H within 0.33 Å. A measured place of H is often rough, above all where it was found with X-rays, which hardly see H and put it too near the atom that it is bonded to."], "notes_on_the_results": {"notes": ["DFT reaches this structure both by itself and after a learned potential has taken the relaxation's first steps. No distortion of lower symmetry was looked for, except any that an order of spins or orbitals brings, so the crystal may be unstable against one.", "Its volume ends 5% smaller than in the measured structure from which it began. The calculation leaves out thermal and zero-point expansion.", "The strongest bonds, judged by their lengths, form separate C₈H₂₀P and HSO₄ groups, and the shortest contact between those is H–O at 1.63 Å. That joins two of one kind of part, and not parts of different kinds. Between atoms other than H it is O–O at 2.63 Å.", "The formation energy is relative to graphite, H₂ molecules, black P (measured enthalpies usually start from red P or else from white P, which lies higher), O₂ molecules and orthorhombic S₈.", "No moments survive from a start with parallel spins.", "The band gap is indirect, from the zone-boundary point k = (−0.5, 0.5, 0.5) to the zone-boundary point k = (0.5, 0, 0). The least direct gap lies at the zone-boundary point k = (0.5, 0, 0). Here k is in the reciprocal axes of the conventional cell."]}, "run_times": {"relaxation_and_ground_state": ["The learned potential PET-MAD, first guess at the structure, which DFT may not use (70 atoms): 55 s on 4 vCPUs (AMD EPYC).", "r²SCAN+rVV10 single point, 2 runs (70 atoms, 18 k-points, spin-polarised): 9 to 18 s each on 16 vCPUs.", "r²SCAN+rVV10 relaxation, 3 runs (70 atoms): from 12 s (12 k-points, 12 steps) to 16 s (18 k-points, 13 steps) on 16 vCPUs (AMD EPYC), summing to 40 s.", "r²SCAN+rVV10 single point with band energies, 3 runs (70 atoms, 18 k-points): from 6 s (bands at 15 k-points) to 15 s (bands at 98 k-points) on 16 vCPUs (AMD EPYC), summing to 31 s.", "Together these used 30 vCPU-minutes."]}}